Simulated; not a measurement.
{"formula": "PaHSeBr", "space_group": "R3m", "property": "optical response and colour of a metal", "method": {"name": "r²SCAN+rVV10", "program": "dft", "known_error": "In our tests on 21 metals, its reflectance near 633 nm missed the measured one by 4 percentage points in the median, but by 19 to 28 in copper, TiN and AuAl₂, and in an earlier test by 38 in VN."}, "notes": ["The spectrum is that of independent particles, without local fields or spin–orbit coupling. The free electrons' damping isn't calculated, but taken as 0.1 eV. The transitions between bands are smeared by 0.1 eV, and their lifetimes, which would smooth peaks and dips, are left out.", "A reflectance is a flat surface's at normal incidence, and the colour is that of its mirror reflection in daylight. They and ε are means over polarisations. The film is free-standing and has that mean ε, and the sunlight is AM1.5G. The sphere is far smaller than the wavelength, and a value for a range is a mean over photon energy.", "These are the figures of the magnetic order that is given, and can change much with that order. The plasma energy and colour can be far off if the moments are false. Correlation, which makes the electrons of a narrow f band heavier, is left out, so the real plasma energies are probably lower. Local fields would change ε most for light polarised perpendicular to its layers. r²SCAN+rVV10 misplaces the f levels of Pa, so the transitions from or to them are unreliable.", "The lowest plasmon is taken as the first energy at which ε₁ rises through zero with an ε₂ under 2, or under 5 if that zero is sharp. The strongest peak of energy loss can lie far higher. Over 8 eV ε₁ often grazes zero, so the plasmon can be many eV wide, and another zero could have counted. Its energy hasn't been tested against measurement.", "The remaining notes are on the crystal's structure and ground state.", "Few compounds of Pa have been made, so a missing competing phase is likelier than usual.", "A partly filled 5f shell has several states in r²SCAN, and a calculation can end in one that is up to 0.1 eV per atom above the lowest, with another gap and another ranking of the magnetic orders.", "r²SCAN puts the filled 5f levels of protactinium too high and the empty ones too low, which can close a gap, and then makes its magnetic order unreliable.", "r²SCAN+rVV10 can give a metal moments that are too large, or that the real one lacks, and can choose the wrong order."], "caution": "The crystal's structure or ground state is in some doubt; see the notes after the results.", "structure": {"cell": {"a": 3.921, "c": 20.468}, "sites": [["Pa", "3a", 0, 0, 0], ["H", "3a", 0, 0, 0.3271], ["Se", "3a", 0, 0, 0.7512], ["Br", "3a", 0, 0, 0.5689]], "relaxed_in": "r²SCAN+rVV10", "starting_structure": "a calculated one from the Alexandria database"}, "values": {"unscreened_plasma_energy_of_free_electrons_eV": 0.69, "least_unscreened_plasma_energy_over_polarisations_eV": 0.36, "polarisation_of_plasmon_and_onset": "across c", "lowest_plasmon_eV": 11.65, "interband_onset_eV": null, "reflectance_percent": {"450 nm": 27, "550 nm": 23, "633 nm": 20, "650 nm": 19}, "permittivity_at_633_nm": {"ε1": 6.8, "ε2": 0.14}, "interband_ε2": {"0.5 eV": 5.8, "0.75 eV": 3.0, "1 eV": 2.0, "1.25 eV": 1.5, "1.5 eV": 1.0, "2 eV": 0.14, "3 eV": 3.7, "5 eV": 3.7}, "colour_CIELAB": {"L*": 54, "a*": 0, "b*": -8, "C*": 8}, "sunlight_absorbed_by_an_opaque_piece_percent": 79, "daylight_through_a_10_nm_film_percent": 84, "width_of_hyperbolic_range_eV": 0.0, "absorption_of_a_small_sphere_in_water_um2_per_um3": {"400 to 700 nm": 1.8, "700 to 1350 nm": 2.2}, "mean_interband_ε2_from_800_to_2500_nm": 2.3}, "ground_state": {"method": "r²SCAN+rVV10", "program": "dft", "energy_above_hull_meV_per_atom": 4, "magnetic_order": "ferromagnetic", "kind_of_order_is_decided_in_this_method": false}, "notes_on_the_results": {"notes": ["The free electrons' plasma energy is 0.69 eV (0.8 across c and 0.4 along c). The plasmon is given for light polarised across c, where the crystal conducts best. That polarisation's ε₁ first rises through zero at 0.15 eV, but with an ε₂ of 16 that is too damped to count as a plasmon. The lowest zero that is sharp, or has little loss, is the plasmon at 11.65 eV.", "Up to 8 eV, the mean ε₂ of the transitions between bands has local peaks of 8.5 at 3.6 eV and 9.4 at 7.5 eV. For light polarised across c, the ε₂ of the transitions between bands is already over 1 at 0.3 eV, the lowest energy that is looked at, so no onset is given. But it falls under 1 higher up. Counting only energies below 5 eV, it stays there longest from 1.69 eV, and that stretch ends at 2.64 eV. A clear window, in which it stays under 1 just above the plasmon, is looked for only where the plasmon lies under 5 eV.", "Between 0.5 and 5 eV, a small sphere of it in water absorbs with its most prominent peak at 3.80 eV, where its cross-section for each volume is 30 μm² per μm³ and ε is 2.6 + 6.3i for the polarisation that absorbs most. The sphere's plasmon needs ε₁ near −3.5 and a small ε₂.", "From 7.60 eV to 7.77 eV, ε₁ is negative for one polarisation and positive for another, and that is the widest of several such stretches. But to count as hyperbolic it has to be larger in size than ε₂ in both, and no such range is 0.05 eV wide. Within that stretch it comes nearest at 7.68 eV, where ε is 0.94 + 8.2i across c and −0.50 + 9.7i along c.", "The remaining notes are on the crystal's structure and ground state.", "The ground state's moments on protactinium are the spins alone, without the orbital moments that spin–orbit coupling brings. The real moments on protactinium, and their order, may be quite different, or they may vanish.", "The magnetic order is undecided, since the lowest states are too close to rank with confidence."]}, "run_times": {"this_property": ["r²SCAN+rVV10 single point with independent-particle optics (4 atoms, 2,704 k-points, 39 empty bands, k·p interpolation between the k-points, spin-polarised): 3.4 min on 16 vCPUs (AMD EPYC)."]}}